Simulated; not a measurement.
{"property": "capture of carriers at a defect's level", "host": "zinc-blende GaAs", "formula": "GaAs", "space_group": "F-43m", "defect": "Te on a site of As next to a vacancy of As", "symbol": "Te_As–v_As", "level": "(+1/0)", "series": ["Capture at the levels of Te_As–v_As in zinc-blende GaAs", "Capture at the (+1/0) level of Te_As in zinc-blende GaAs, alone and with a neighbouring defect", "Capture at the (+1/0) level of v_As in zinc-blende GaAs, alone and with a neighbouring defect"], "method": "Every value is calculated by DFT, and not measured, in our plane-wave PAW DFT code. Each is under its method's name: the screened hybrid HSE06; DD-r²SCAN, which is r²SCAN with a share of 1/ε∞ = 0.086 of unscreened exact exchange; the middle-range hybrid HISS; or plain r²SCAN, whose gap is too narrow. The cell has 216 sites, on r²SCAN's lattice, with one mean-value k-point and smooth cutoffs centred on 300 eV (HSE06 and HISS) and 360 eV (DD-r²SCAN and r²SCAN). The defect's runs and the band edges take large frozen cores for As. Each charge's start came from a search of many sites, shapes and spins in r²SCAN and HSE06, on an earlier build. HSE06 relaxed those starts. To find two states that a downhill path joins, one charge's structure is then given the other charge and relaxed. Each method relaxed both states at those spins, and followed each along the line through the minima, with closed shells kept unpolarised. Lower electronic states were searched for at both minima's structures, and not at the other points. The points take a looser SCF tolerance than the default, which moved a test's energy by under 0.2 meV. Where the carrier leaves its orbital on the defect, the difference of the two curves is extended as a straight line. Levels have Kumagai and Oba's correction (Phys. Rev. B 89, 195205), and count from that method's own band edges. The ions beyond the cell are added, as a second vibration that a point charge displaces, to the relaxation energies, Huang–Rhys factors, light, barriers and cross-sections. Cross-sections follow Alkauskas, Yan and Van de Walle (Phys. Rev. B 90, 075202), on each method's anharmonic curves. All take HSE06's electron–phonon coupling with the bands within 26 meV of the edge, uncorrected for the cell's charge, and a point charge's Sommerfeld factor at HSE06's harmonic mean mass. That analysis is by our own code. There is no spin–orbit coupling, dispersion term, vibrational entropy or narrowing of the gap by vibrations.", "lab_check": {"result": "This kind missed most of the marks that were set before it was compared with measurements. Only its levels passed. The figures are HSE06's, mostly for Si, Ge and GaN, and no gate oxide or silicon nitride was checked.", "levels": "Passed in HSE06 and DD-r²SCAN, and missed in the other two. 55 of 57 were found, and missed by 0.13 eV on average (10% of the gap), and by up to 0.67. DD-r²SCAN's missed by 0.13, HISS's by 0.18 and r²SCAN's by 0.28. Differences within a host missed by 0.14 eV, which is 90% of their mean size, though those over 0.2 eV had the right sign in 93% of pairs. The only three in oxides (Ga₂O₃ and ZnO) were all about 0.4 eV too shallow (34 to 71% of their depth). HSE06's gaps of GaN and AlN are 8% too narrow, and the other hybrids' 5 to 16% too wide. Oxides' gaps may be further off.", "relaxation_energies": "Missed. 20 were too large by 0.17 eV on average (53% of the measured mean), as an offset and not a factor, and the other hybrids' were larger still. In GaN about 0.07 eV of that comes from how the measured ones are defined. Changes within a host were good to 28%, and those over 0.1 eV had the right sign in 96% of pairs. Ten phonon energies were 37% too low, largely as they leave out the ions beyond the cell.", "light": "Missed. All 16 energies were too low, by 0.45 eV on average (17%; DD-r²SCAN's missed by 12% and HISS's by 11%) and by up to 1.3 in ZnO, though changes over 0.2 eV within a host all had the right sign. Ten widths in GaN were within 11% on average, but their order was unreliable.", "cross_sections": "Missed badly. 30 of 44 got a value. The 16 that release under three times their relaxation energy were off by a median factor of 10, and by up to 10⁵. The other 14 were off by a median factor of about 6,000, and by up to 10¹⁰ or more, nearly all too low, as were all 7 at attractive centres.", "barriers": "Missed. The cross-sections' own had a value for only 11, which missed by 0.02 eV on average, or as much as their size. Of the 16 classical barriers on the curves, 8 were under 0.1 eV, and the rest were 0.12 to 2.3 eV. So a high barrier or a small cross-section here doesn't show that the real capture is slow."}, "known_error": "A random sample, of 69 levels of 25 defects, was repeated in HSE06 in a cell about twice as large, at one k-point. In gaps over 2 eV the levels moved by 0.3% of the gap on average, the relaxation energies by 1.5% of their mean and the barriers by 5% of theirs. In narrower gaps those were 1.3%, 7% and 27%, the last mostly in a few cases. Cross-sections typically moved under twofold, but at worst by over 10⁵ (in Ge). By the later, fuller set of those repeats, about one in nine distances between the minima, and one in seven Huang–Rhys factors, moved by 10% or more. Searching 26 crossings in all coordinates changed their barriers by about 20% of their mean, and lowered 5 by over 0.1 eV. In a small cell, VASP's HSE06 repeated 172 sums of the two relaxation energies to 0.3% of their mean in the wider gaps, and to 0.5% in the narrower. In one more it ended in another electronic state, and was 55% higher. A barrier that rests on an extended curve is rough. Searching 61 defects again, with three times the random moves, found a lower state at 7 of their 183 stable charges (4%).", "definitions": "Q is the mass-weighted distance along the straight line from the higher charge's minimum (x = 0) to the lower's (x = 1). A charge's relaxation energy is its energy at the other's structure above its own minimum. Its phonon energy is from the cell's curvature along Q about that minimum, and its Huang–Rhys factor counts the phonons in its relaxation. A barrier on the curves is the least classical energy at which the two states meet, with the carrier at its band's edge. Tunnelling or a crossing off the line can make a real activation energy far lower, and a repulsive centre's field adds to it. Marcus's is (released − λ)²/4λ, for the mean relaxation energy λ, where the two are within twofold. A capture is inverted if it releases more than the final charge's relaxation energy. Light's energies are vertical ones, between the level and that band's edge. They're given where they lie in the gap and both charges keep the carrier on the defect, and don't show that it glows. A width is at half height, for a Gaussian. It takes one vibration along the line for all those in the cell, and so is narrower than they would give wherever soft and stiff ones both take part. A cross-section is for direct capture by many phonons alone, into one final structure, and is the coefficient over √(3kT/m), with the density-of-states mass. It leaves out capture through excited or hydrogen-like states, other vibrations, Auger capture and light, so a real one can be far larger. The carrier is taken to be in its band, though many oxides trap holes by themselves. A host's atom between the sites, with an empty site beside it, has sometimes just swung aside by about 1 Å, with its bonds whole. A small v is a vacancy.", "notes_with_values_in_HSE06_unless_they_name_another_method": ["Some of these results are doubtful; see the notes after them."], "band_gap_eV": {"HSE06": 1.35, "DD-r²SCAN": 1.35, "HISS": 1.72, "r²SCAN": 0.96}, "level_above_valence_band_eV": {"HSE06": 0.36, "DD-r²SCAN": 0.41, "HISS": 0.64, "r²SCAN": 0.19}, "distance_between_the_minima_u½Å": {"HSE06": 11.3, "DD-r²SCAN": 10.81, "HISS": 10.36, "r²SCAN": 11.03}, "longest_move_of_an_atom_Å": {"HSE06": 0.91, "DD-r²SCAN": 0.9, "HISS": 0.9, "r²SCAN": 0.89}, "part_of_each_relaxation_energy_from_ions_beyond_the_cell_eV": 0.01, "states": [{"charge": 1, "net_spin_μB": 1, "structure_in_HSE06": "One Ga lies between the sites, with 2 As at 2.54 to 2.64 Å, 2 Ga at 2.74 to 3.17 Å and 1 Te at 3.09 Å. One Te lies on a 4-fold site of As, with 4 Ga at 2.65 to 3.09 Å. A 4-fold site of As is empty, 1.58 Å from the Ga and 3.78 Å from the Te. A 4-fold site of Ga is empty, 1.09 Å from the Ga and 2.22 Å from the Te. The two empty sites are 2.45 Å apart. Those two atoms are 3.09 Å apart.", "relaxation_is_a_rough_one_from_an_extended_curve_in": "HSE06, DD-r²SCAN, HISS and r²SCAN", "relaxation_energy_eV": {"HSE06": 0.42, "DD-r²SCAN": 0.45, "HISS": 0.65, "r²SCAN": 0.37}, "phonon_energy_meV": {"HSE06": 8, "DD-r²SCAN": 9, "HISS": 10, "r²SCAN": 8}, "Huang_Rhys_factor": {"HSE06": 50.0, "DD-r²SCAN": 50.0, "HISS": 66.0, "r²SCAN": 44.0}}, {"charge": 0, "net_spin_μB": 0, "structure_in_HSE06": "One Ga lies between the sites, with 2 As at 2.50 Å, 1 Ga at 2.63 Å and 1 Te at 3.22 Å. One Te lies on a 4-fold site of As, with 4 Ga at 2.65 to 3.22 Å. A 4-fold site of As is empty, 1.91 Å from the Ga and 3.75 Å from the Te. A 4-fold site of Ga is empty, 1.11 Å from the Ga and 2.18 Å from the Te. The two empty sites are 2.45 Å apart. Those two atoms are 3.22 Å apart. Of the host's other atoms, these have drawn together: Ga–Ga from 4.01 to 2.86 Å.", "relaxation_energy_eV": {"HSE06": 0.49, "DD-r²SCAN": 0.5, "HISS": 0.61, "r²SCAN": 0.41}, "phonon_energy_meV": {"HSE06": 12, "DD-r²SCAN": 12, "HISS": 12, "r²SCAN": 11}, "Huang_Rhys_factor": {"HSE06": 40.0, "DD-r²SCAN": 42.0, "HISS": 49.0, "r²SCAN": 37.0}}], "electron_capture": {"reaction": "Te_As–v_As(+1) + e⁻ → Te_As–v_As(0)", "centre": "attractive", "energy_released_eV": {"HSE06": 0.99, "DD-r²SCAN": 0.94, "HISS": 1.07, "r²SCAN": 0.77}, "barrier_on_the_curves_eV": {"HSE06": "not found, as the level stops moving", "DD-r²SCAN": "not found, as the level stops moving", "HISS": "not found, as the level stops moving", "r²SCAN": "not found, as the level stops moving"}, "Marcus's_barrier_eV": {"HSE06": 0.16, "DD-r²SCAN": 0.12, "HISS": 0.08, "r²SCAN": 0.09}, "emitted_light_eV": {"HSE06": 0.5, "DD-r²SCAN": 0.44, "HISS": 0.46, "r²SCAN": 0.35}, "its_width_at_0_K_eV": {"HSE06": 0.07, "DD-r²SCAN": 0.08, "HISS": 0.1, "r²SCAN": 0.06}, "no_cross_section": "The curves give none."}, "hole_capture": {"reaction": "Te_As–v_As(0) + h⁺ → Te_As–v_As(+1)", "centre": "neutral", "energy_released_eV": {"HSE06": 0.36, "DD-r²SCAN": 0.41, "HISS": 0.64, "r²SCAN": 0.19}, "barrier_rests_on_an_extended_curve_in": "HSE06, DD-r²SCAN, HISS and r²SCAN", "barrier_on_the_curves_eV": {"HSE06": 0.01, "DD-r²SCAN": 0.0, "HISS": 0.0, "r²SCAN": 0.05}, "Marcus's_barrier_eV": {"HSE06": 0.01, "DD-r²SCAN": 0.0, "HISS": 0.0, "r²SCAN": 0.03}, "absorbed_light_that_frees_the_carrier_eV": {"HSE06": 0.85, "DD-r²SCAN": 0.91, "HISS": 1.26, "r²SCAN": 0.6}, "direct_multiphonon_cross_section_at_300_K_cm²": {"HSE06": 2e-14, "DD-r²SCAN": 2.4e-14, "r²SCAN": 2.4e-15}, "its_range_among_the_hybrids_in_decades": 0.1, "in_HSE06": {"coupling_eV_per_u½Å": 0.0039, "coupling_taken_at": "Te_As–v_As(+1)", "Sommerfeld_factor_at_300_K": 1.0, "coefficient_at_300_K_cm³_per_s": 3.1e-07, "cross_section_cm²": {"150 K": 3e-14, "450 K": 1.5e-14}, "its_activation_energy_near_300_K_eV": -0.02}}, "agreement_between_methods": {"the_level_lies": {"in the gap's lower half": "HSE06, DD-r²SCAN, HISS and r²SCAN"}, "the_electron's_capture_is": {"inverted": "HSE06, DD-r²SCAN, HISS and r²SCAN"}, "the_hole's_capture_is": {"not inverted": "HSE06, DD-r²SCAN, HISS and r²SCAN"}, "range_of_λ_among_the_hybrids_as_percent_of_its_mean": 34}, "atoms_in_HSE06": {"orbital_that_takes_the_carrier": "By Löwdin's projections at x = 0.5 and one k-point, which can make like atoms differ, it has 19% on Ga2 (mostly p), 11% on Ga7 (mostly p), 8% on Ga3 (mostly p) and 8% on Ga1 (mostly p), and 12% on the half of the atoms that is furthest from the defect.", "bonds_and_near_distances_that_change_most_Å_from_+1_to_0": ["Ga7–Ga2 4.215 → 2.860", "Ga3–Ga7 4.321 → 3.791", "Ga7–Ga1 3.934 → 3.552", "Ga2–Ga1 3.172 → 3.552", "Ga7–As4 2.403 → 2.659", "Ga2–As3 2.473 → 2.659", "Ga1–As1 2.645 → 2.504", "Ga1–Te1 3.086 → 3.220", "Ga3–Ga1 2.745 → 2.634"], "shortest_distances_between_a_vacancy's_neighbours_Å": ["Ga–Ga 2.74 → 2.63 (4.01 in the perfect crystal)", "Ga–Ga 3.17 → 3.55 (4.01 in the perfect crystal)", "Ga–Ga 4.22 → 2.86 (4.01 in the perfect crystal)", "Ga–Ga 3.93 → 3.55 (4.01 in the perfect crystal)", "Ga–Ga 3.88 → 3.79 (4.01 in the perfect crystal)", "Ga–Ga 4.32 → 3.79 (4.01 in the perfect crystal)"], "columns": "atom | place at x = 0, in Å from the defect's middle | move to x = 1, in Å | moments at x = 0 and 1, in μB | Bader charges likewise", "nearest_atoms": ["Ga1 | 0.57 -0.45 0.60 | 0.40 -0.11 -0.10 | 0.11 0.00 | 0.42 0.50", "Te1 | -0.61 1.47 -1.50 | 0.02 -0.04 0.02 | 0.03 0.00 | -0.59 -0.60", "Ga2 | -1.96 0.20 2.40 | -0.19 -0.38 -0.24 | 0.23 0.00 | 0.57 0.56", "As1 | 2.01 -1.20 -1.49 | 0.13 -0.05 -0.11 | 0.01 0.00 | -0.78 -0.82", "Ga3 | 0.83 -2.49 2.42 | 0.07 0.07 -0.06 | 0.14 0.00 | 0.61 0.63", "As2 | 2.07 1.51 1.21 | 0.07 0.03 -0.01 | 0.00 0.00 | -0.80 -0.82", "Ga4 | -2.17 0.14 -3.19 | -0.04 -0.01 0.04 | 0.00 0.00 | 0.80 0.79", "Ga5 | -2.20 3.13 -0.19 | 0.00 -0.05 0.00 | 0.00 0.00 | 0.79 0.79", "Ga6 | 0.79 3.09 -3.15 | -0.01 -0.02 0.02 | 0.01 0.00 | 0.80 0.80", "Ga7 | -2.34 -2.86 -0.49 | 0.19 0.65 0.61 | 0.01 0.00 | 0.74 0.56", "As3 | -0.69 1.60 3.98 | -0.09 -0.21 -0.19 | 0.04 0.00 | -0.80 -0.78", "As4 | -0.66 -4.08 -1.68 | -0.12 0.23 0.23 | 0.00 0.00 | -0.80 -0.78"]}, "curves_in_HSE06": {"columns": "x | Q in u½Å | the cell's energy in eV above its own minimum, of Te_As–v_As(+1) | of Te_As–v_As(0). Brackets mark a point that the curve leaves out, as one charge's electrons are changing their state there or before it, and a dash one that wasn't obtained.", "points": ["-1.25 | -14.12 | 2.583 | 3.097", "-0.94 | -10.59 | 1.404 | 1.937", "-0.66 | -7.40 | 0.643 | 1.186", "-0.33 | -3.72 | 0.142 | 0.681", "0.00 | 0.00 | 0.000 | 0.477", "0.12 | 1.41 | 0.014 | 0.433", "0.25 | 2.82 | 0.050 | 0.385", "0.38 | 4.24 | 0.097 | 0.325", "0.50 | 5.65 | 0.149 | 0.252", "0.62 | 7.06 | 0.204 | 0.170", "0.75 | 8.47 | 0.263 | 0.090", "0.88 | 9.88 | 0.324 | 0.026", "1.00 | 11.30 | (0.389) | 0.000", "1.29 | 14.61 | (0.752) | 0.279", "1.41 | 15.92 | (1.129) | 0.648", "1.55 | 17.51 | (1.962) | 1.476", "1.67 | 18.85 | – | 2.691"]}, "host_crystal": {"primitive_cell_Å": ["2.8340 -2.8341 0.0000", "-2.8340 0.0000 -2.8340", "2.8340 2.8341 0.0000"], "supercell_matrix": [[3, 6, 3], [3, 0, 3], [3, 0, -3]], "nearest_image_Å": 17, "means_over_directions_in_r²SCAN": {"optical_permittivity": 11.67, "static_permittivity": 13.6, "mean_longitudinal_optical_phonon_meV": 36}, "masses_of_one_band_and_valley_in_HSE06": {"electron": {"density_of_states": 0.061, "harmonic_mean": 0.061}, "hole": {"density_of_states": 0.58, "harmonic_mean": 0.13}}}, "notes_on_the_results": {"notes_with_values_in_HSE06_unless_they_name_another_method": ["Te_As–v_As(+1) is never the lowest charge (a negative U), by at least 0.14 eV: +2 and 0 are equal at 0.50 eV from the valence band's edge.", "In HSE06, DD-r²SCAN, HISS and r²SCAN the level stops moving along the line before it reaches the conduction band. An excited state, which an extended curve may follow, or other motions could still take it there, so this doesn't show that electrons are captured slowly.", "In HSE06, DD-r²SCAN, HISS and r²SCAN an atom moves by over 0.6 Å, so one straight vibration describes the change only roughly.", "In HISS an atom ended over 0.25 Å from its start, so the values are for another structure than HSE06's.", "In this host bonds that should be equal can come out slightly unequal. "]}, "run_times": ["HSE06 relaxation and search for lower electronic states in our DFT code, 3 runs (215 atoms): 33 to 55 s each on one H100.", "HSE06 in our DFT code: both charges' relaxations, the points of both curves, and the searches for lower electronic states (215 atoms): 305 s on one H100.", "HSE06 relaxation of the perfect supercell, and band edges in the primitive cell, in our DFT code (216 atoms): 13 s on one H200.", "HSE06 electron–phonon couplings with the band edges in our DFT code (215 atoms): 185 s on one H100.", "DD-r²SCAN in our DFT code: both charges' relaxations, the points of both curves, and the searches for lower electronic states (215 atoms): 441 s on one H100.", "DD-r²SCAN relaxation of the perfect supercell, and band edges in the primitive cell, in our DFT code (216 atoms): 17 s on one H100.", "HISS in our DFT code: both charges' relaxations, the points of both curves, and the searches for lower electronic states (215 atoms): 456 s on one H100.", "HISS relaxation of the perfect supercell, and band edges in the primitive cell, in our DFT code (216 atoms): 24 s on one H100.", "r²SCAN in our DFT code: both charges' relaxations, the points of both curves, and the searches for lower electronic states (215 atoms): 2,606 s on 32 vCPUs (Intel Xeon 6975P-C).", "r²SCAN relaxation of the perfect supercell, and band edges in the primitive cell, in our DFT code (216 atoms): 34 s on 32 vCPUs (AMD EPYC)."]}